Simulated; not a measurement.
{"formula": "EuPtAl2Ge", "space_group": "I4mm", "property": "plasma frequency and Fermi velocity", "method": {"name": "r²SCAN", "program": "The DFT code and BoltzTraP2 26.3.1", "known_error": "In our tests on 28 metals, its plasma frequencies missed the measured ones by 13% in the median and were mostly too high, most of all in the magnets Fe and FeSn, at 1.7 and 2.6 times the measured."}, "notes": ["BoltzTraP2 interpolated the bands from 3484 irreducible k-points. The sums over the Fermi surface are at 300 K, without spin–orbit coupling, averaged over magnetic domains. The plasma frequency is Drude's, unscreened. All electrons are taken to have one mean free path λ, which isn't calculated. Correlations that make electrons heavier are left out.", "These are the figures of the magnetic order that is given, and can change much with that order.", "The remaining notes are on the crystal's structure and ground state.", "r²SCAN puts Eu's filled 4f levels too high, which narrows the gap of a compound of divalent Eu or closes it, and its volume can be 5% too small. It also binds trivalent Eu too weakly, by about 0.6 eV for each Eu atom beyond its usual error, in our test against measurement.", "r²SCAN can choose the wrong magnetic order in a metal."], "structure": {"cell": {"a": 4.219, "c": 10.979}, "sites": [["Eu", "2a", 0, 0, 0], ["Pt", "2a", 0, 0, 0.3573], ["Al", "4b", 0, 0.5, 0.2418], ["Ge", "2a", 0, 0, 0.5876]], "relaxed_in": "r²SCAN", "starting_structure": "a guess, made by putting other elements into another crystal's structure, and relaxing or resizing it with learned potentials"}, "values": {"plasma_frequency_eV": 3.46, "rms_fermi_velocity_1e5_m_per_s": 4.28, "resistivity_times_mean_free_path_1e-16_ohm_m2": 18.8, "lowest_plasma_frequency_eV": 3.36, "highest_plasma_frequency_eV": 3.52, "resistivity_times_mean_free_path_along_best_axis_1e-16_ohm_m2": 18.1, "resistivity_times_mean_free_path_along_worst_axis_1e-16_ohm_m2": 19.2}, "ground_state": {"method": "r²SCAN", "program": "dft", "energy_above_hull_meV_per_atom": 0, "magnetic_order": "antiferromagnetic"}, "notes_on_the_results": {"notes": ["The plasma frequency is 3.52 eV in the ab plane and 3.36 along c, with a root mean square of 3.46. On their own k-mesh, these sums have 0.49 states per eV and atom at the Fermi level.", "The resistivity times λ is 19.2 × 10⁻¹⁶ Ω m² in the ab plane and 18.1 along c, with a harmonic mean of 18.8.", "The remaining notes are on the crystal's structure and ground state.", "Spin–orbit coupling takes the ground state's density of states at the Fermi level from 0.53 to 0.67 per eV per atom."]}, "run_times": {"this_property": ["r²SCAN single point with band energies, 14 runs (10 atoms, 432 k-points, spin-polarised): from 54 s (bands at 606 k-points) to 4.9 min (bands at 320 k-points) on 16 vCPUs, summing to 30 min.", "BoltzTraP2, band interpolation and Boltzmann transport, 4 runs (10 atoms): from 10 s (20 bands, 84 irreducible k-points) to 23 s (22 bands, 1,212 irreducible k-points) on 4 vCPUs (AMD EPYC), summing to 55 s.", "BoltzTraP2, band interpolation and Boltzmann transport (10 atoms, 22 bands, 3,484 irreducible k-points): 66 s on 32 vCPUs (AMD EPYC).", "Together these used 8.8 vCPU-hours."]}}